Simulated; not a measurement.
{"formula": "SrY2F8", "space_group": "C2/m", "property": "point defect", "of": {"defect": "F vacancy", "site": ["F", "8j", 0.1887, 0.1354, 0.5723]}, "method": {"name": "r²SCAN supercell at one k-point, searched from several starting structures in PBEsol, corrected for its size, and set against HSE06's band edges", "program": "VASP 6.6.1, with our DFT code for the band edges and the permittivity, and pydefect 0.10.1 for the correction", "known_error": "Seven anion vacancies' levels were 0.6 eV from measured ones on average; formation energies were 0.5 eV off for Schottky and Frenkel pairs, nearly all in halides, and a like calculation of neutral oxygen vacancies was 0.8 eV off."}, "notes": ["The remaining notes are on the crystal's structure and ground state.", "The gap of a halide in r²SCAN is typically 25 to 35% too narrow, by our tests."], "caution": "Some of these results are doubtful; see the notes after them.", "structure": {"cell": {"a": 6.891, "b": 10.237, "c": 4.203, "beta": 101.83}, "sites": [["Sr", "2a", 0, 0, 0], ["Y", "4h", 0, 0.3219, 0.5], ["F", "4g", 0, 0.2472, 0], ["F", "4i", 0.3794, 0, 0.2063], ["F", "8j", 0.1887, 0.1354, 0.5723]], "relaxed_in": "r²SCAN", "starting_structure": "a calculated one, made by putting other elements into a structure from the Materials Project or the Crystallography Open Database and relaxing it with the learned potential PET-OMat"}, "values": {"host_band_gap_eV": 9.41, "stable_charges": [1, 0, -1], "further_charges_may_be_stable": true, "transition_levels": [{"charges": "+1/0", "above_valence_band_eV": 7.54, "below_conduction_band_eV": 1.87}, {"charges": "0/-1", "above_valence_band_eV": 8.19, "below_conduction_band_eV": 1.22}], "formation_energy_with_fermi_level_at_valence_band_top_eV": {"+1": -6.66, "0": 0.88, "-1": 9.07}, "formation_energy_with_fermi_level_in_mid_gap_eV": -1.96, "growth_for_these_energies": {"favours_the_defect": "most", "chemical_potentials_from_elements_at_0_K_eV": {"F": -5.98}, "in_equilibrium_with": ["the phases into which the crystal would decompose, in its place", "elemental Y", "solid YF₃ from the Materials Project"]}, "opposite_growth": {"chemical_potentials_from_elements_at_0_K_eV": {"F": -1.09}, "in_equilibrium_with": ["the phases into which the crystal would decompose, in its place", "F₂ gas at 1000 K and 1 bar"], "adds_to_formation_energy_eV": 4.89}, "unpaired_electrons": {"+1": 0, "0": 1, "-1": 0}, "capture_of_a_carrier": {"charge_before": 0, "captures": "hole", "zero_phonon_line_eV": 7.54, "relaxation_energy_eV": 2.09, "mean_phonon_energy_meV": 37, "huang_rhys_factor": 56.2, "classical_barrier_to_nonradiative_capture_eV": 3.57, "emission_peak_if_radiative_eV": 5.46, "emission_width_at_300_K_eV": 0.84}}, "ground_state": {"method": "r²SCAN", "program": "our DFT code", "energy_above_hull_meV_per_atom": 22, "magnetic_order": "none"}, "notes_on_the_results": {"notes": ["Charges from +1 to −3 were calculated, in a supercell of 66 atoms whose images lie 9.8 Å apart. There, at one mean-value k-point, away from Γ, VASP relaxed 14 defect structures with PBEsol, and then, with r²SCAN, the best at each charge that the defect held. A relaxation stops, often at its first step in the second functional, once it is predicted to gain under 4 meV more in the first or 8 meV in the second, and that gain is counted. One that runs out of steps may have up to 50 meV left. The size correction (after Kumagai and Oba) uses a static permittivity taken as 9 to 109 by axis. In our DFT code's perturbation theory with r²SCAN a polar vibration is too near zero in frequency to fix the permittivity, and that vibration is taken as real and very soft. Of three sites it is on the one that is lowest at a charge of +1, by 0.19 and 0.49 eV in PBEsol. Its other charges were started only there, and on another site its levels may differ.", "Aligned by the mean electrostatic potential, HSE06's valence-band top lies 1.08 eV below r²SCAN's, and its conduction-band bottom 0.43 eV above r²SCAN's, whose gap is 7.90 eV with the supercell's settings. Unless it is said below, a deep level stays put while those edges move, so its depth changes by that edge's shift.", "At a charge of +1, its 2 nearest Y (at first 2.27 to 2.30 Å away) move about 0.2 Å outwards, and its 5 nearest F (at first 2.55 to 2.74 Å away) move by up to 0.6 Å inwards. At a charge of 0, with one unpaired electron and 76% of the atoms' spin on two Y, its 2 nearest Y (at first 2.27 to 2.30 Å away) move by under 0.05 Å on average, and its 5 nearest F (at first 2.55 to 2.74 Å away) move by under 0.05 Å on average. At a charge of −1, its 2 nearest Y (at first 2.27 to 2.30 Å away) move about 0.1 Å inwards, and its 5 nearest F (at first 2.55 to 2.74 Å away) move about 0.05 Å outwards. At a charge of −2, with one unpaired electron and 77% of the atoms' spin on three Y, its 2 nearest Y (at first 2.27 to 2.30 Å away) move about 0.15 Å inwards, and its 5 nearest F (at first 2.55 to 2.74 Å away) move by up to 0.3 Å outwards. At a charge of −3, one F atom nearby moves 1.1 Å away from the site, and then has 3 Y at 2.29 to 2.55 Å, 5 F at 2.41 to 2.75 Å and 1 Sr at 2.50 Å.", "These energies put the crystal 22 meV per atom above its competing phases of other formulas, which is within the functional's error, so it is taken as level with them, which narrows the chemical potentials' range or fixes them.", "At a charge of 0 the defect can capture a hole from the valence-band top, which frees 7.54 eV. The atoms then move, by 6.0 amu^½ Å in mass-weighted distance, and give 2.09 eV to phonons, so the emission peaks at 5.46 eV. Of that relaxation, 0.76 eV is the correction for the cell's size, mostly for the ions' polarisation beyond it. The motion and its forces are only those within the cell. By the forces that set off that motion, the phonons' mean energy is 37 meV, and so the Huang–Rhys factor is 56. That makes the band 0.66 eV wide at half its height in the cold, and 0.84 eV at 300 K. The two states' parabolas cross 3.6 eV up, which is the classical barrier to capture without light. Any error in HSE06's gap passes into these energies. Stiff modes rule the phonons' mean energy, so the Huang–Rhys factor is a lower bound. In our tests in GaN, this method's emission peaks were 0.15 to 0.9 eV too low.", "At a charge of −2 or −3 the defect has more electrons than its kind usually holds. The extra electrons may be trapped on the host's atoms beside it, and no run shows whether they would be lower if trapped far away.", "A charge more negative than −1 would be unusual for this defect, and isn't counted. Whether a charge more negative than −1 is stable isn't known, since that turns on an energy that this method can't give.", "These numbers aren't settled, and are only for information. With the Fermi level at the valence-band top, the formation energy came out at 17.98 eV at a charge of −2 and 27.22 eV at −3. Counted from the valence-band top, the runs put the level (−1/−2) at 8.91 eV and the level (−2/−3) at 9.24 eV.", "F₂ is taken as no richer than at 1000 K and 1 bar, and all else is at 0 K. With the Fermi level less than 6.66 eV above the valence-band top, or less than 0.34 eV below the conduction-band bottom, its energy is below zero, so it would form until it had pushed the Fermi level back.", "Only the nearest neighbours are listed, so longer bonds may be left out. HSE06 often makes so wide a gap too narrow, by a few tenths of an eV or, in the widest, by over 2 eV, so levels may lie further from one edge or both than is given, and one just inside the true gap may be missed. The edges' error also passes into the formation energies of charged states, and of those with a shallow or localised carrier."]}, "run_times": {"this_property": ["Our DFT code, r²SCAN single point (11 atoms, 80 k-points): 7 s on 4 vCPUs (AMD EPYC).", "Our DFT code, HSE06 single point with band energies (11 atoms, 36 k-points, bands at 1 k-point): 16 s on 16 vCPUs (AMD EPYC).", "Our DFT code, r²SCAN single point with band energies (11 atoms, 147 k-points, bands at 4 k-points): 10 s on 4 vCPUs (AMD EPYC).", "Our DFT code, r²SCAN DFPT Γ-point phonons, permittivity and Born charges with their ground state (11 atoms, 80 k-points, further k-points of its own for the field's response): 18 s on 16 vCPUs (AMD EPYC).", "pydefect, finite-size charge corrections, 17 runs: 2 to 3 s each on 4 vCPUs (AMD EPYC), summing to 47 s.", "Its runs, timed or not, include those on the perfect crystal, and any on an element, but not those behind its hull of competing phases."]}}